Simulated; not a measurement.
{"formula": "GdWB4", "space_group": "Pbam", "property": "orbital make-up of the electronic states", "method": {"name": "r²SCAN, with Löwdin's projections of the states", "program": "our DFT code", "known_error": "In our tests on 61 crystals, our DFT code and VASP agreed within 0.05 eV on a centre and 1 point on a share nine times in ten, but another choice of orbitals often changes a share by 10 to 60% of itself, and typically moves a centre by 0.1 eV, or by 0.3 for an early metal's d and 0.7 for a metal's p."}, "notes": ["Our DFT code projects the states on free atoms' orbitals, made orthogonal by Löwdin's method, and our own script averages over energy, so counts and shares are approximate.", "A shell's centre is the mean energy of the middle 80% of its filled states, over all its element's atoms, and its marks are the means around their 10% and 90% points. Its count includes its share of the bonds, so a formally empty shell has one too.", "r²SCAN puts Gd's filled 4f states about 3 eV too high, and its empty ones too low.", "The shares of the highest filled and the lowest empty state are means over any states that are degenerate with them. Those within 0.3 eV can differ, since a flatter band nearby can outweigh that state.", "The rest of the states lies in shells that aren't named, such as most elements' outer s, or in no orbital, as between the atoms. Most metals' empty p shells aren't projected on, so their neighbours' counts and shares take in part of that weight.", "The d shell of Gd is wide enough to take in part of the neighbours' states, so its weight in the filled states can be too high.", "These states are calculated without spin–orbit coupling, which would split Gd 4f and W 5d.", "The remaining notes are on the crystal's structure and ground state.", "In an intermetallic compound, boride, carbide or silicide of a transition metal, the gap in r²SCAN can be too wide as well as too narrow.", "r²SCAN can choose the wrong magnetic order, or give one to a crystal that really has none."], "caution": "The crystal's structure or ground state is in some doubt; see the notes after the results.", "structure": {"cell": {"a": 6.051, "b": 11.701, "c": 3.639}, "sites": [["Gd", "4g", 0.1267, 0.1497, 0], ["W", "4g", 0.1291, 0.4163, 0], ["B", "4h", 0.0244, 0.6923, 0.5], ["B", "4h", 0.1133, 0.5469, 0.5], ["B", "4h", 0.135, 0.9679, 0.5], ["B", "4h", 0.2153, 0.8143, 0.5]], "relaxed_in": "r²SCAN", "starting_structure": "a calculated one from the Open Quantum Materials Database"}, "values": {"filled_shells": {"Gd 5d": {"electrons_per_atom": 2.1, "centre_eV": -3.89, "lower_mark_eV": -9.5, "upper_mark_eV": -1.1}, "Gd 4f": {"electrons_per_atom": 7.1, "centre_eV": -4.51, "lower_mark_eV": -4.7, "upper_mark_eV": -4.3}, "W 5d": {"electrons_per_atom": 4.7, "centre_eV": -3.37, "lower_mark_eV": -8.1, "upper_mark_eV": -0.7}, "B 2p": {"electrons_per_atom": 2.5, "centre_eV": -4.45, "lower_mark_eV": -9.2, "upper_mark_eV": -1.8}}, "shares_within_0.3_eV_of_the_valence_band_top_percent": {"W 5d": 52, "B 2p": 30, "Gd 5d": 8, "Gd 4f": 2, "the rest": 8}, "shares_within_0.3_eV_of_the_conduction_band_bottom_percent": {"W 5d": 33, "Gd 5d": 30, "B 2p": 27, "Gd 4f": 5, "the rest": 5}, "shares_of_the_highest_filled_state_percent": {"W 5d": 59, "B 2p": 27, "Gd 5d": 5, "Gd 4f": 1, "the rest": 8}, "shares_of_the_lowest_empty_state_percent": {"Gd 5d": 43, "B 2p": 26, "W 5d": 25, "Gd 4f": 1, "the rest": 5}, "other_spins_edge_below_the_valence_band_top_eV": 0.3, "other_spins_edge_above_the_conduction_band_bottom_eV": 0.04, "top_and_bottom_have_opposite_spins": false}, "ground_state": {"method": "r²SCAN", "program": "our DFT code", "energy_above_hull_meV_per_atom": 0, "magnetic_order": "ferromagnetic", "kind_of_order_is_decided_in_this_method": false}, "notes_on_the_results": {"notes": ["Energies are from the valence-band top, and states are counted down to −12 eV, or −17 for Gd 5d, W 5d and B 2p. A shell may have gaps between its marks, so its centre is a mean and needn't be a level. Weight in a distant band can pull a mark far out, and the centre too.", "The remaining notes are on the crystal's structure and ground state.", "The magnetic order is undecided, since the lowest states are too close to rank with confidence.", "The gap depends on the order: in r²SCAN and on the same k-points, another state, with opposed spins and no net moment, has a gap that is 0.17 eV wider."]}, "run_times": {"this_property": ["Our DFT code, r²SCAN single point with density of states (24 atoms, 120 k-points, 675-point k-mesh for the density of states, spin-polarised): 81 s on 16 vCPUs (AMD EPYC)."]}}